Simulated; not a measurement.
{"formula": "Pt8Zn2Al", "space_group": "C2/m", "property": "plasma frequency and Fermi velocity", "method": {"name": "r²SCAN", "program": "The DFT code and BoltzTraP2 26.3.1", "known_error": "In our tests on 28 metals, its plasma frequencies missed the measured ones by 13% in the median and were mostly too high, most of all in the magnets Fe and FeSn, at 1.7 and 2.6 times the measured."}, "notes": ["BoltzTraP2 interpolated the bands from 7352 irreducible k-points. The sums over the Fermi surface are at 300 K, without spin–orbit coupling. The plasma frequency is Drude's, unscreened. All electrons are taken to have one mean free path λ, which isn't calculated. Correlations that make electrons heavier are left out."], "structure": {"cell": {"a": 13.824, "b": 3.986, "c": 6.169, "beta": 106.58}, "sites": [["Pt", "4i", 0.0956, 0, 0.4513], ["Pt", "4i", 0.178, 0, 0.9227], ["Pt", "4i", 0.36, 0, 0.8069], ["Pt", "4i", 0.4537, 0, 0.2739], ["Zn", "4i", 0.275, 0, 0.3568], ["Al", "2a", 0, 0, 0]], "relaxed_in": "r²SCAN", "starting_structure": "a calculated one from the Alexandria database"}, "values": {"plasma_frequency_eV": 3.45, "rms_fermi_velocity_1e5_m_per_s": 2.9, "resistivity_times_mean_free_path_1e-16_ohm_m2": 15.3, "lowest_plasma_frequency_eV": 3.24, "highest_plasma_frequency_eV": 3.72, "resistivity_times_mean_free_path_along_best_axis_1e-16_ohm_m2": 13.5, "resistivity_times_mean_free_path_along_worst_axis_1e-16_ohm_m2": 19.1}, "ground_state": {"method": "r²SCAN", "program": "dft", "energy_above_hull_meV_per_atom": 68, "magnetic_order": "none"}, "notes_on_the_results": {"notes": ["The plasma frequency is 3.72 eV along a, 3.39 along b and 3.24 normal to the ab plane, with a root mean square of 3.45. On their own k-mesh, these sums have 0.81 states per eV and atom at the Fermi level.", "The resistivity times λ is 13.5 × 10⁻¹⁶ Ω m² along b, 14.4 at 2° from a and 19.1 at 2° from the normal to the ab plane, with a harmonic mean of 15.3."]}, "run_times": {"this_property": ["r²SCAN single point with band energies, 17 runs (11 atoms, 315 k-points): from 12 s (bands at 128 k-points) to 58 s (bands at 1,050 k-points) on 16 vCPUs, summing to 9.4 min.", "BoltzTraP2, band interpolation and Boltzmann transport, 4 runs (11 atoms, 8 bands): from 4 s (128 irreducible k-points) to 42 s (2,740 irreducible k-points) on 4 vCPUs (AMD EPYC), summing to 57 s.", "BoltzTraP2, band interpolation and Boltzmann transport (11 atoms, 8 bands, 7,352 irreducible k-points): 4.2 min on 32 vCPUs (AMD EPYC).", "Together these used 4.8 vCPU-hours."]}}